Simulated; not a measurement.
{"step": "CH3NH2* → CH2NH2* + H*", "face": "TiN(100)", "about": "Part of a network of reactions for the thermal atomic layer deposition of TiN on itself. The slab was cut from the crystal at rev-vdW-DF2's lattice (a = 4.230 Å), and is 6.4 Å thick, with its lowest 50% of atoms held and N and Ti outermost. In rev-vdW-DF2 it had the lowest surface energy of 6 endings with the film's own formula, of 6 low-index faces that aren't polar, each in its smallest cell. In rev-vdW-DF2's tests of this slab with Cl, CO and an adatom, a finer k-mesh than the energies' moved an energy of adsorption by up to 0.03 eV (1.4%), a wider cell (where the site was the same) by 0.010 eV (0.5%), and more held layers by 0.12 eV (6.2%), where the percentages are of those energies' mean size. Its low work function can bring the program's warning of density in the vacuum, but 7.5 Å more vacuum moved the energies of NH₃, NH₂ and Br by under 0.001 eV (0.1% of their binding). Vibrations are taken on a rigid slab, so by the reduced mass the stretch of a bond to one of its N, other than H's, can be a quarter or more too low.", "method": "Plane-wave PAW DFT in our DFT code. rev-vdW-DF2 made the structures and vibrations, from starts that learned potentials proposed, and r²SCAN+rVV10, optB88-vdW and RPBE are single points on those structures. optB88-vdW is close kin to rev-vdW-DF2, so their agreement shows little, and RPBE has no dispersion, so it binds large fragments too weakly. A star marks what is adsorbed. Each fragment is alone in its cell on a clean face, where a film that grows is crowded and rough. Energies are electronic, with no zero-point energy unless they say so. The slab is Ti48N48, with its lowest 48 atoms held, in a cell of 1.07 nm² by 25 Å, with a dipole correction. Its k-mesh is 2×2 shifted for structures and 3×3 for energies, which are extrapolated from a Gaussian smearing of 0.2 eV. Each energy had a search for lower electronic states. rev-vdW-DF2's also tested for a magnet, and the other methods have spin only where it found one. Wavenumbers are with the slab held still, so by the reduced mass the stretch of a bond to one of its atoms is too low, by up to about half where that atom is much the lighter. Reactants and products are each at their lowest found, and apart, from runs that aren't among those timed here. Free molecules and solids were relaxed in rev-vdW-DF2 too, in cells and meshes of their own, and each method has one cutoff for them and the slab. Atoms count as bonded within 1.22 times the sum of their covalent radii plus 0.1 Å, and hollows of different stacking aren't told apart.", "search": "The learned potential PET-MAD began 18 scans and 40 guesses with the bonds half made, and refined the lowest, which it also tried at 24 other places. Another learned potential climbed from 32 copies of the lowest tops. DFT tried 1 of the lowest paths, and a lower one may exist. Moves between sites and conformers are taken to be faster than the step. One calculator jumped between all these structures, which is the likely cause of any warning on its trajectory's energy.", "known_errors": ["Against 15 barriers of small molecules on Ru, Rh, Ir and NiAl, derived from measurements (three are those of functionals that match molecular beams, one of them RPBE), the mean absolute error was 0.41 eV (46% of the mean size) in rev-vdW-DF2, 0.50 (55%) in r²SCAN+rVV10, 0.35 (39%) in optB88-vdW and 0.16 (18%) in RPBE. On average rev-vdW-DF2 put the 7 from the gas 0.56 eV (77%) too low, the 5 splittings on the surface 0.29 eV (31%) too low and the 3 recombinations 0.28 eV (22%) too high. In rev-vdW-DF2, 29 differences between them of over 0.2 eV (0.87 on average) were 58% off, and 86% had the right sign. So rev-vdW-DF2 missed our pass mark (0.2 eV and 25%, with differences under 50% off and 85% right in sign). RPBE met it. Trends between faces are barely tested. No measured case had a halogen, a precursor or a large ligand, or was on Mo or a silicide.", "A random 162 steps were searched again on PET-MAD alone, about three times as hard and from another seed. In rev-vdW-DF2 its top was over 0.1 eV lower (about 14% of a typical barrier) in 24, and that much higher in 11. Only 10 of the lower ones were converged saddles that lead to the products, and those were at most 0.5 eV lower.", "As a test of the program alone, VASP made r²SCAN+rVV10 single points on the same structures for 1099 steps of smaller fragments without spin. Its barriers differed from our DFT code's by a mean 0.004 eV (0.6% of their mean size), and by at most 0.03."], "outcome": "The top is a saddle that was converged on DFT's forces, with a negative curvature along its mode. DFT relaxations from its two sides gave the structures before and after it. Those could stop at 0.05 eV/Å, so either may be a shelf and no true minimum.", "top_above_the_reactants_eV": {"rev-vdW-DF2": 1.57, "r²SCAN+rVV10": 1.56, "optB88-vdW": 1.63, "RPBE": 1.76, "range": "0.20 eV, 12% of their mean size (0.07 eV without RPBE)"}, "top_above_the_free_molecule_eV": {"rev-vdW-DF2": 0.55, "r²SCAN+rVV10": 0.45, "optB88-vdW": 0.55, "RPBE": 1.4, "range": "0.95 eV, 129% of their mean size (0.10 eV without RPBE)", "signs": "agree"}, "reaction_energy_eV": {"rev-vdW-DF2": 1.09, "r²SCAN+rVV10": 0.87, "optB88-vdW": 0.99, "RPBE": 1.16, "range": "0.29 eV, 28% of their mean size (0.22 eV without RPBE)", "signs": "agree"}, "rates": {"about": "By transition-state theory, at kT/h over the highest in free energy of the top and the two sides, with no tunnelling, diffusion or count of equivalent paths. Where two fragments meet, a constant is per site, and is to be multiplied by both coverages. The adsorbate's atoms vibrate harmonically on a rigid slab, with imaginary modes and those under 50 cm⁻¹ raised to that, which understates the entropy of what is loosely bound.", "°C": [200, 300, 400], "forward": {"rev-vdW-DF2_zero_point_change_to_the_top_eV": -0.15, "rev-vdW-DF2_prefactor_over_the_top_at_300_°C_per_s": "6.8e+11", "log10_rate_constant_per_s": {"rev-vdW-DF2": [-3.4, -0.7, 1.2], "r²SCAN+rVV10": [-3.3, -0.6, 1.2], "optB88-vdW": [-4.0, -1.2, 0.8], "RPBE": [-5.4, -2.4, -0.2], "range": [2.1, 1.8, 1.4], "range_without_RPBE": [0.7, 0.6, 0.4]}}, "backward": {"rev-vdW-DF2_zero_point_change_to_the_top_eV": 0.05, "rev-vdW-DF2_prefactor_over_the_top_at_300_°C_per_s": "1.7e+12", "log10_rate_constant_per_s": {"rev-vdW-DF2": [6.6, 7.6, 8.3], "r²SCAN+rVV10": [4.4, 5.8, 6.7], "optB88-vdW": [4.9, 6.2, 7.1], "RPBE": [5.3, 6.5, 7.3], "range": [2.2, 1.8, 1.6], "range_without_RPBE": [2.2, 1.8, 1.6]}}, "from_the_gas": {"about": "Of an ideal gas that is trapped at every collision, and then either leaves or takes this step, on 15 sites a nm².", "collisions_per_site_and_s_at_10_Pa": [14000.0, 13000.0, 12000.0], "log10_chance_per_collision": {"rev-vdW-DF2": [-10.0, -9.0, -8.3], "r²SCAN+rVV10": [-8.9, -8.1, -7.5], "optB88-vdW": [-10.0, -9.0, -8.3], "RPBE": [-19.1, -16.5, -14.7], "range": [10.2, 8.4, 7.2], "range_without_RPBE": [1.1, 0.9, 0.8]}}}, "in_rev-vdW-DF2": {"apart": {"CH3NH2*": "N to 1 Ti", "CH2NH2*": "C to 1 Ti; N to 1 Ti", "H*": "H to 1 Ti"}, "along_the_path": {"before": {"eV_against_the_top_on_the_structures_mesh": -1.59, "parting_C1–H2_Å": 1.1, "bonded": "N to 1 Ti"}, "top": {"eV_against_the_top_on_the_structures_mesh": 0.0, "parting_C1–H2_Å": 1.57, "bonded": "C to 1 Ti; H to 1 N and 1 Ti; N to 1 Ti"}, "after": {"eV_against_the_top_on_the_structures_mesh": -0.04, "parting_C1–H2_Å": 1.85, "bonded": "C to 1 Ti; H to 1 N and 1 Ti; N to 1 Ti"}}, "at_the_top": {"bonds_to_the_slab_Å": {"C1–Ti(s)": [2.48], "H2–N(s)": [1.17], "H2–Ti(s)": [1.96], "N5–Ti(s)": [2.31]}, "own_bonds_Å": {"C1–H3": 1.1, "C1–H4": 1.1, "C1–N5": 1.51, "N5–H6": 1.02, "N5–H7": 1.02}, "bader_charge_e": -0.1, "bader_charges_e": {"C1": -0.07, "H2": 0.33, "H3": -0.02, "H4": -0.01, "N5": -1.02, "H6": 0.34, "H7": 0.34}, "work_function_eV": {"clean": 3.17, "with_it": 2.85}, "d_band_centre_of_the_bonded_atoms_when_clean_eV": 0.79, "largest_move_of_a_slab_atom_Å": 0.13, "wavenumbers_cm-1": "539i 124 166 222 302 440 481 706 886 974 1003 1076 1125 1258 1398 1568 1616 2928 2999 3348 3424", "structure_Å": "C1 0.00 0.00 2.22; H2 -0.92 0.40 1.01; H3 -0.42 0.63 3.02; H4 1.06 -0.16 2.45; N5 -0.70 -1.34 2.15; H6 -0.17 -2.07 2.63; H7 -1.61 -1.28 2.64; Ti(s) 0.70 0.70 -0.06; N(s) -1.51 0.30 0.00; Ti(s) -1.03 -1.88 -0.06"}}, "notes": ["No barrier was sought between the gas and its adsorbed state."], "run_times": ["a search for a fragment's poses with the learned potential PET-MAD (103 atoms): 303 s on 16 vCPUs (Intel Xeon).", "a search for a step's saddles with the learned potential PET-MAD (103 atoms): 986 s on 16 vCPUs (AMD EPYC).", "rev-vdW-DF2 search for a saddle and its ends in our DFT code, with the learned potential PET-MAD choosing the steps (103 atoms): 444 s on 16 vCPUs (Intel Xeon).", "rev-vdW-DF2 relaxation of a slab in our DFT code (96 atoms): 72 s on 16 vCPUs (Intel Xeon).", "rev-vdW-DF2 single point on a slab in our DFT code, with a search for lower electronic states, 3 runs (96 to 103 atoms): 53 to 865 s each on 16 vCPUs (AMD EPYC, Intel Xeon).", "r²SCAN+rVV10 single point on a slab in our DFT code, with a search for lower electronic states, 2 runs (96 to 103 atoms): 141 to 371 s each on 16 vCPUs (AMD EPYC, Intel Xeon).", "optB88-vdW single point on a slab in our DFT code, with a search for lower electronic states, 2 runs (96 to 103 atoms): 53 to 64 s each on 16 vCPUs (AMD EPYC).", "RPBE single point on a slab in our DFT code, with a search for lower electronic states, 2 runs (96 to 103 atoms): 56 to 125 s each on 16 vCPUs (AMD EPYC, Intel Xeon).", "searches for saddles and their ends with a learned potential, and not DFT (103 atoms): 18 s on one shared H100.", "rev-vdW-DF2 force constants of an adsorbate by finite differences in our DFT code, 2 runs (103 atoms): 400 to 828 s each on 16 vCPUs (AMD EPYC, Intel Xeon)."]}